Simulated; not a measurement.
{"formula": "VFeP", "space_group": "P2_1/m", "property": "electric field gradients and quadrupole couplings", "method": {"name": "r²SCAN", "program": "dft", "known_error": "In our tests on 74 crystals, none a known magnet or with a U, 83 quadrupole couplings lay typically 10% from the measured ones, but small ones can be far off, and in four salts with nearly degenerate d orbitals Fe's Mössbauer splittings were mostly 1.6 to 3 times too large."}, "notes": ["The gradients are for atoms at rest. Vzz is the tensor's principal value of largest size. A coupling is the size of eQVzz/h, for the isotope's tabulated quadrupole moment Q (Stone, IAEA, INDC(NDS)-0833, 2021). A site's number counts its element's sites in the structure's order.", "The gradients are those of the magnetic state, whose order, uneven filling of the orbitals or slight distortion can give a site a gradient or an asymmetry that the structure's symmetry forbids. Where it makes a site's atoms differ, the largest is given. An NQR line leaves out the hyperfine field of that order, which would split it.", "The remaining notes are on the crystal's structure and ground state.", "r²SCAN puts the magnetic metals Cr, Fe and Co too low in energy beside many of their compounds, so one that has been made can seem unstable, most of all where that element is among its competing phases.", "r²SCAN can give a metal moments that are too large, or that the real one lacks, and can choose the wrong order."], "caution": "Some of these results are doubtful; see the notes after them.", "structure": {"cell": {"a": 5.857, "b": 3.481, "c": 10.12, "beta": 91.19}, "sites": [["V", "2e", 0.0274, 0.25, 0.2088], ["V", "2e", 0.5309, 0.25, 0.117], ["V", "2e", 0.6507, 0.25, 0.4159], ["Fe", "2e", 0.0059, 0.25, 0.5897], ["Fe", "2e", 0.1438, 0.25, 0.9603], ["Fe", "2e", 0.6354, 0.25, 0.707], ["P", "2e", 0.2289, 0.25, 0.4177], ["P", "2e", 0.2606, 0.25, 0.7526], ["P", "2e", 0.768, 0.25, 0.9207]], "relaxed_in": "r²SCAN", "starting_structure": "a calculated one from the Alexandria database"}, "values": {"sites": {"V1": {"Vzz_1e21_V_per_m2": -4.76, "asymmetry": 0.76, "Vzz_axis": "towards a neighbouring P", "isotope": "51V", "quadrupole_coupling_size_MHz": 5.99, "highest_NQR_line_MHz": 1.2}, "V2": {"Vzz_1e21_V_per_m2": -2.14, "asymmetry": 0.85, "Vzz_axis": "at 26° to its shortest bond (to P)", "isotope": "51V", "quadrupole_coupling_size_MHz": 2.69, "highest_NQR_line_MHz": 0.531}, "V3": {"Vzz_1e21_V_per_m2": -3.33, "asymmetry": 0.21, "Vzz_axis": "towards a neighbouring P", "isotope": "51V", "quadrupole_coupling_size_MHz": 4.19, "highest_NQR_line_MHz": 0.893}, "Fe1": {"Vzz_1e21_V_per_m2": 3.27, "asymmetry": 0.06}, "Fe2": {"Vzz_1e21_V_per_m2": -1.86, "asymmetry": 0.6}, "Fe3": {"Vzz_1e21_V_per_m2": -3.48, "asymmetry": 0.45}, "P1": {"Vzz_1e21_V_per_m2": 0.69, "asymmetry": 0.72}, "P2": {"Vzz_1e21_V_per_m2": 1.04, "asymmetry": 0.63}, "P3": {"Vzz_1e21_V_per_m2": -1.33, "asymmetry": 0.97}}}, "ground_state": {"method": "r²SCAN", "program": "dft", "energy_above_hull_meV_per_atom": 22, "magnetic_order": "antiferromagnetic"}, "notes_on_the_results": {"notes": ["By Löwdin's projections, V1's d orbitals hold 4.08 electrons, and dxy + dx²−y² − (dxz + dyz)/2 − dz² is −0.17, with z along the axis of Vzz; V2's d orbitals hold 4.08 electrons, and dxy + dx²−y² − (dxz + dyz)/2 − dz² is −0.11, with z along the axis of Vzz; V3's d orbitals hold 4.06 electrons, and dxy + dx²−y² − (dxz + dyz)/2 − dz² is −0.08, with z along the axis of Vzz. These counts move charge from anions to cations, so they compare only between sites with like neighbours, and to about 0.03 electron. A positive imbalance makes Vzz more positive, but uneven p orbitals, which aren't counted, often outweigh it.", "At Fe1, Fe2, Fe3, P1, P2 and P3, a coarser mesh of k-points may change the gradient by up to a quarter, or by 0.04 × 10²¹ V/m² where it is small.", "Where the asymmetry is near 1, Vzz's sign and axis say little.", "The remaining notes are on the crystal's structure and ground state.", "The crystal lies 22 meV per atom above another structure of this formula, one from the Materials Project in space group Pnma."]}, "run_times": {"this_property": ["r²SCAN single point with electric field gradients, 2 runs (18 atoms, spin-polarised): 3.7 min (440 k-points) and 15 min (960 k-points) on 16 vCPUs.", "r²SCAN single point (18 atoms, 440 k-points, spin-polarised): 5.3 min on 16 vCPUs (Intel Xeon).", "Together these used 6.4 vCPU-hours."]}}